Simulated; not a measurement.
{"formula": "Pd2CuAu6", "space_group": "C2/m", "property": "orbital make-up of the electronic states", "method": {"name": "r²SCAN, with Löwdin's projections of the states", "program": "our DFT code", "known_error": "In our tests on 61 crystals, our DFT code and VASP agreed within 0.05 eV on a centre and 1 point on a share nine times in ten, but another choice of orbitals often changes a share by 10 to 60% of itself, and typically moves a centre by 0.1 eV, or by 0.3 for an early metal's d and 0.7 for a metal's p."}, "notes": ["Our DFT code projects the states on free atoms' orbitals, made orthogonal by Löwdin's method, and our own script averages over energy, so counts and shares are approximate.", "A shell's centre is the mean energy of the middle 80% of its filled states, over all its element's atoms, and its marks are the means around their 10% and 90% points. Its count includes its share of the bonds, so a formally empty shell has one too.", "Energies are from the Fermi level, and states are counted down to −12 eV. A shell may have gaps between its marks, so its centre is a mean and needn't be a level. Weight in a distant band can pull a mark far out, and the centre too.", "Densities of states are of both spins, and are converged to about 5%, except beside narrow peaks and in dips. Those at the Fermi level are averaged over about 0.1 eV, so beside a steep edge they take in its tail.", "These states are calculated without spin–orbit coupling, which would split Au 5d."], "caution": "Some of these results are doubtful; see the notes after them.", "structure": {"cell": {"a": 7.483, "b": 4.802, "c": 8.358, "beta": 99.3}, "sites": [["Pd", "4i", 0.3324, 0, 0.5586], ["Cu", "2a", 0, 0, 0], ["Au", "4i", -0.0002, 0, 0.3316], ["Au", "4i", 0.3304, 0, 0.2271], ["Au", "4i", 0.333, 0, 0.8956]], "relaxed_in": "r²SCAN", "starting_structure": "a calculated one from the Alexandria database"}, "values": {"filled_shells": {"Pd 4d": {"electrons_per_atom": 9.4, "centre_eV": -2.16, "lower_mark_eV": -4.8, "upper_mark_eV": -0.8}, "Cu 3d": {"electrons_per_atom": 9.8, "centre_eV": -2.26, "lower_mark_eV": -3.9, "upper_mark_eV": -1.5}, "Au 5d": {"electrons_per_atom": 9.7, "centre_eV": -4.29, "lower_mark_eV": -6.1, "upper_mark_eV": -2.0}}, "states_at_the_fermi_level_per_eV_per_atom": 0.28, "mean_states_per_eV_per_atom_in_ranges_from_the_fermi_level": {"−1.5 to 0 eV": 0.91, "−0.3 to 0 eV": 0.3, "0 to 0.3 eV": 0.29, "0 to 1.5 eV": 0.28}, "shares_at_the_fermi_level_percent": {"Pd 4d": 29, "Au 5d": 19, "Cu 3d": 3, "the rest": 49}, "states_at_the_fermi_level_per_eV_per_atom_of_its_element": {"Pd 4d": 0.36, "Cu 3d": 0.085, "Au 5d": 0.079}}, "ground_state": {"method": "r²SCAN", "program": "our DFT code", "energy_above_hull_meV_per_atom": 51, "magnetic_order": "none"}, "notes_on_the_results": {"notes": ["Within 1.5 eV of the Fermi level the density of states, per eV and atom and averaged over about 0.1 eV, is highest (1.82) at −1.15 eV. Within 1.5 eV of the Fermi level it is lowest (0.26) at +1.00 eV.", "The rest of the states lies in shells that aren't named, such as most elements' outer s, or in no orbital, as between the atoms. At the Fermi level it is so large that the named shells are a poor description. Most metals' empty p shells aren't projected on, so their neighbours' counts and shares take in part of that weight."]}, "run_times": {"this_property": ["Our DFT code, r²SCAN single point with density of states (9 atoms, 405 k-points, 2,048-point k-mesh for the density of states): 30 s on 16 vCPUs (AMD EPYC)."]}}